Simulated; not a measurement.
{"formula": "MnTi(SO4)3", "space_group": "R3c", "property": "effective masses", "method": {"name": "r²SCAN+U without spin–orbit coupling or phonons, as the bare bands' conductivity masses, averaged over each edge's carriers at 300 K", "program": "The DFT code and BoltzTraP2 26.3.1"}, "notes": ["A carrier's mass is the harmonic mean over directions.", "The distance to the next band is the least at one k-point, among the states within 0.1 eV of the edge.", "The moments are held in their order, which a real crystal may have lost at 300 K. Another order, even of nearly the same energy, can halve or double a heavy mass.", "Values are capped at 50 mₑ. A heavier mass is only rough, and the interpolation's noise can make it far too light.", "These masses can depend strongly on the U, and with the same U two codes differed by a quarter in one of our tests. Real carriers in such a crystal may hop as small polarons, which are left out.", "Coordinates of k are in the reciprocal axes of the conventional cell.", "The remaining notes are on the crystal's structure and ground state.", "In our tests on oxides of divalent Mn or Ni, the gap in r²SCAN with a U was mostly too narrow, by up to 1.8 eV.", "r²SCAN+U can choose the wrong magnetic order, or give one to a crystal that really has none."], "caution": "Some of these results are doubtful; see the notes after them.", "values": {"electron_mass_mₑ": 6.2, "electron_masses_by_direction_mₑ": {"in the ab plane": 6.7, "along c": 5.5}, "electron_density_of_states_mass_mₑ": 12, "effective_density_of_conduction_states_at_300_K_per_cm3": 1.1e+21, "conduction_bottom_at": "zone-boundary point k = (0, 0.5, 1)", "distance_to_the_next_conduction_band_of_its_spin_eV": 0.0, "hole_mass_mₑ": "over 50", "hole_masses_by_direction_mₑ": {"in the ab plane": "over 50", "along c": "over 50"}, "hole_density_of_states_mass_mₑ": 29, "effective_density_of_valence_states_at_300_K_per_cm3": 4e+21, "valence_top_at": "near k = (0.31, 0.28, 0.7)", "distance_to_the_next_valence_band_of_its_spin_eV": 0.0}, "structure": {"cell": {"a": 8.246, "c": 23.972}, "sites": [["Mn", "6a", 0, 0, 0.0097], ["Ti", "6a", 0, 0, 0.2057], ["S", "18b", 0.054, 0.3718, 0.2761], ["O", "18b", 0.039, 0.2352, 0.9616], ["O", "18b", 0.0778, 0.229, 0.5675], ["O", "18b", 0.0808, 0.2175, 0.2531], ["O", "18b", 0.1873, 0.446, 0.3249]], "relaxed_in": "r²SCAN+U (U = 1.7 eV on Mn and 1.4 eV on Ti)", "starting_structure": "a guess, made by putting other elements into another crystal's structure, and relaxing or resizing it with learned potentials"}, "ground_state": {"method": "r²SCAN+U", "program": "dft", "energy_above_hull_meV_per_atom": 0, "magnetic_order": "antiferromagnetic"}, "notes_on_the_results": {"notes": ["The valence band comes within 0.02 eV of its top at the zone-boundary point k = (0, 0.5, 1) too.", "Holes, whose edge lies at a point near k = (0.31, 0.28, 0.7): 210 mₑ in the ab plane and 53 along c, with a harmonic mean of 100. Their band comes within 0.02 eV of that edge at the zone-boundary point k = (0, 0.5, 1), where the gap counts as direct. Their density-of-states mass, with all bands and valleys, is 29.2 mₑ. At the edge's own wavevector, the next band of its spin lies 0.05 eV lower. Among the states within 0.1 eV of the edge, that vertical distance falls to zero."], "on_the_method": {"known_error": "We have no test on magnets or on bands as narrow as its electrons' and holes', whose masses depend strongly on the functional and the U, and whose real carriers often hop as small polarons."}}, "run_times": {"this_property": ["r²SCAN+U single point with band energies, 6 runs (34 atoms, 108 k-points, spin-polarised): from 38 s (bands at 1 k-point) to 5.2 min (bands at 320 k-points) on 16 vCPUs (AMD EPYC), summing to 16 min.", "BoltzTraP2, band interpolation and Boltzmann transport (34 atoms, 16 bands, 224 irreducible k-points): 6 s on 4 vCPUs (Intel Xeon).", "Together these used 4.3 vCPU-hours."]}}